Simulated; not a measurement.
{"material": "amorphous AlTaO₄ on 4H-SiC", "family": "amorphous insulators on GaN and silicon carbide", "design": {"channel": "4H-SiC", "host": "Al", "guest": "Ta", "share": 0.5, "nitrogen": 0}, "what": "one periodic stack of amorphous AlTaO₄ and 4H-SiC(0001), with two interfaces", "formula": "Al17Ta17C120H24O80Si120", "method": "Quenched from the melt with the learned potential PET-MAD, and partly relaxed in r²SCAN with the channel's inner planes held. The barriers use this stack's line-up, HSE06 edges for the channel, and dielectric-dependent PBE0 edges for the vibrating glass. The channel is two mirrored halves, whose backs are capped with hydrogen and face each other across a gap.", "check_against_measurements": {"summary": "Barriers for holes were compared with 18 photoemission values from three groups, mostly of simple oxides on GaN. A change of insulator within one group's values was 0.63 eV off, against 1.03 eV for predicting no change, but among the metal oxides alone it was hardly better than predicting no change. Barriers for electrons failed the same check (1.6 eV off, no better than no change), and oxynitrides, the interface's own dipole and the other properties are unchecked.", "properties": {"barrier for holes": {"bar": "missed, with an error in a change of 0.63 eV, where 0.5 was allowed and predicting no change gives 1.03", "least_change_taken_as_resolved": "0.65 eV"}}, "failed": {"barrier for electrons": "an error in a change of 1.63 eV, against a bar of 0.50 and 1.60 for predicting no change"}}, "known_limit": "Against 12 measured cases on GaN and SiC, ten of this method's conduction edges were within about 0.8 eV, as often high as low. MgO's was about 3 eV too low, and that of an oxide of Al and Ti 1.5 eV too high. So a change in the barrier for electrons between insulators was no better than predicting none.", "caveats": ["By our own rule, a cell is partly crystallised if its cations' strongest Bragg peak is over half a perfect crystal's. Glassy ones have 0.15 to 0.4 of it, and some lie between.", "The hybrid's gaps of these glasses can miss those of real films by about 2 eV either way. Silica's is 9.9 eV against a measured 8.9 (Afanas'ev and Stesmans, 2000), and MgO's barriers on GaN are 2.3 eV for holes and 0.1 for electrons, against a measured 1.2 and 2.8 (Supardan and colleagues, 2019)."], "against_photoemission": "This very pair wasn't compared. In the check's Al₂O₃ on 4H-SiC, the insulator's conduction edge over the channel's valence edge is 0.82 eV below one group's measured value, and the barrier for holes is 0.71 eV above one group's measured value. In the check's Al₂Hf₂O₇ on 4H-SiC, the insulator's conduction edge over the channel's valence edge is 0.24 eV below one group's measured value, and the barrier for holes is 1.01 eV above one group's measured value. This design may miss by another amount.", "quench_ps": 13.8, "partly_crystallised": false, "strongest_bragg_peak_of_the_cations": 0.365, "barriers_ev": {"electrons": 0.639, "holes": 2.584}, "r2scan_gap_at_one_k_point_ev": 2.173, "largest_force_left_ev_angstrom": 0.119, "structure_from_learned_potential": {"lattice_angstrom": [[9.228, 5.328, 0.0], [-9.228, 5.328, 0.0], [0.0, 0.0, 45.546]], "sites_fractional": [["Si", 0.9967, 0.5017, 0.6024], ["Si", 0.1682, 0.8422, 0.604], ["Si", 0.9963, 0.0021, 0.6026], ["Si", 0.1626, 0.3378, 0.6034], ["Si", 0.3338, 0.6692, 0.6027], ["Si", 0.3333, 0.1687, 0.6007], ["Si", 0.4949, 0.4986, 0.6029], ["Si", 0.6675, 0.8402, 0.6014], ["Si", 0.4976, 0.0026, 0.6022], ["Si", 0.6653, 0.3375, 0.6014], ["Si", 0.834, 0.6688, 0.6015], ["Si", 0.8335, 0.1688, 0.602], ["C", 0.1654, 0.6709, 0.5901], ["C", 0.3324, 0.0022, 0.5877], ["C", 0.1651, 0.1701, 0.5893], ["C", 0.3303, 0.5012, 0.5886], ["C", 0.4995, 0.8362, 0.5876], ["C", 0.4989, 0.3352, 0.5872], ["C", 0.6649, 0.6691, 0.5895], ["C", 0.8327, 0.0031, 0.5872], ["C", 0.666, 0.1695, 0.5889], ["C", 0.8324, 0.5019, 0.5875], ["C", 0.0004, 0.8368, 0.5887], ["C", 0.9981, 0.3364, 0.588], ["Si", 0.1664, 0.6677, 0.5475], ["Si", 0.333, 0.9999, 0.5465], ["Si", 0.1662, 0.1676, 0.5471], ["Si", 0.3326, 0.4999, 0.547], ["Si", 0.4999, 0.8337, 0.5465], ["Si", 0.4998, 0.3336, 0.5463], ["Si", 0.6661, 0.667, 0.5471], ["Si", 0.8332, 0.0005, 0.5463], ["Si", 0.6665, 0.167, 0.5469], ["Si", 0.8333, 0.5001, 0.5464], ["Si", 0.0004, 0.834, 0.547], ["Si", 0.9998, 0.334, 0.5467], ["C", 0.1667, 0.5, 0.5327], ["C", 0.3333, 0.8333, 0.5327], ["C", 0.1667, 1.0, 0.5327], ["C", 0.3333, 0.3333, 0.5327], ["C", 0.5, 0.6667, 0.5327], ["C", 0.5, 0.1667, 0.5327], ["C", 0.6667, 0.5, 0.5327], ["C", 0.8333, 0.8333, 0.5327], ["C", 0.6667, 1.0, 0.5327], ["C", 0.8333, 0.3333, 0.5327], ["C", 0.0, 0.6667, 0.5327], ["C", 0.0, 0.1667, 0.5327], ["Si", 0.1667, 0.5, 0.4911], ["Si", 0.3333, 0.8333, 0.4911], ["Si", 0.1667, 1.0, 0.4911], ["Si", 0.3333, 0.3333, 0.4911], ["Si", 0.5, 0.6667, 0.4911], ["Si", 0.5, 0.1667, 0.4911], ["Si", 0.6667, 0.5, 0.4911], ["Si", 0.8333, 0.8333, 0.4911], ["Si", 0.6667, 1.0, 0.4911], ["Si", 0.8333, 0.3333, 0.4911], ["Si", 0.0, 0.6667, 0.4911], ["Si", 0.0, 0.1667, 0.4911], ["C", 0.1667, 0.6667, 0.4773], ["C", 0.3333, 0.0, 0.4773], ["C", 0.1667, 0.1667, 0.4773], ["C", 0.3333, 0.5, 0.4773], ["C", 0.5, 0.8333, 0.4773], ["C", 0.5, 0.3333, 0.4773], ["C", 0.6667, 0.6667, 0.4773], ["C", 0.8333, 0.0, 0.4773], ["C", 0.6667, 0.1667, 0.4773], ["C", 0.8333, 0.5, 0.4773], ["C", 0.0, 0.8333, 0.4773], ["C", 0.0, 0.3333, 0.4773], ["Si", 0.1667, 0.6667, 0.4358], ["Si", 0.3333, 0.0, 0.4358], ["Si", 0.1667, 0.1667, 0.4358], ["Si", 0.3333, 0.5, 0.4358], ["Si", 0.5, 0.8333, 0.4358], ["Si", 0.5, 0.3333, 0.4358], ["Si", 0.6667, 0.6667, 0.4358], ["Si", 0.8333, 0.0, 0.4358], ["Si", 0.6667, 0.1667, 0.4358], ["Si", 0.8333, 0.5, 0.4358], ["Si", 0.0, 0.8333, 0.4358], ["Si", 0.0, 0.3333, 0.4358], ["C", 1.0, 0.5, 0.4221], ["C", 0.1667, 0.8333, 0.4221], ["C", 0.0, 0.0, 0.4221], ["C", 0.1667, 0.3333, 0.4221], ["C", 0.3333, 0.6667, 0.4221], ["C", 0.3333, 0.1667, 0.4221], ["C", 0.5, 0.5, 0.4221], ["C", 0.6667, 0.8333, 0.4221], ["C", 0.5, 1.0, 0.4221], ["C", 0.6667, 0.3333, 0.4221], ["C", 0.8333, 0.6667, 0.4221], ["C", 0.8333, 0.1667, 0.4221], ["Si", 1.0, 0.5, 0.3806], ["Si", 0.1667, 0.8333, 0.3806], ["Si", 0.0, 0.0, 0.3806], ["Si", 0.1667, 0.3333, 0.3806], ["Si", 0.3333, 0.6667, 0.3806], ["Si", 0.3333, 0.1667, 0.3806], ["Si", 0.5, 0.5, 0.3806], ["Si", 0.6667, 0.8333, 0.3806], ["Si", 0.5, 1.0, 0.3806], ["Si", 0.6667, 0.3333, 0.3806], ["Si", 0.8333, 0.6667, 0.3806], ["Si", 0.8333, 0.1667, 0.3806], ["C", 0.1667, 0.6667, 0.3667], ["C", 0.3333, 0.0, 0.3667], ["C", 0.1667, 0.1667, 0.3667], ["C", 0.3333, 0.5, 0.3667], ["C", 0.5, 0.8333, 0.3667], ["C", 0.5, 0.3333, 0.3667], ["C", 0.6667, 0.6667, 0.3667], ["C", 0.8333, 0.0, 0.3667], ["C", 0.6667, 0.1667, 0.3667], ["C", 0.8333, 0.5, 0.3667], ["C", 0.0, 0.8333, 0.3667], ["C", 0.0, 0.3333, 0.3667], ["H", 0.1667, 0.6667, 0.3432], ["H", 0.3333, 0.0, 0.3432], ["H", 0.1667, 0.1667, 0.3432], ["H", 0.3333, 0.5, 0.3432], ["H", 0.5, 0.8333, 0.3432], ["H", 0.5, 0.3333, 0.3432], ["H", 0.6667, 0.6667, 0.3432], ["H", 0.8333, 0.0, 0.3432], ["H", 0.6667, 0.1667, 0.3432], ["H", 0.8333, 0.5, 0.3432], ["H", 0.0, 0.8333, 0.3432], ["H", 0.0, 0.3333, 0.3432], ["Si", 0.0043, 0.5061, 0.9992], ["Si", 0.1657, 0.8343, 0.0005], ["Si", 0.0039, 0.0032, 1.0], ["Si", 0.1701, 0.3387, 0.0009], ["Si", 0.3393, 0.6692, 0.9997], ["Si", 0.3332, 0.1684, 0.0007], ["Si", 0.4984, 0.4983, 0.9992], ["Si", 0.6663, 0.8364, 0.9984], ["Si", 0.4986, 0.9985, 0.0002], ["Si", 0.6675, 0.3341, 1.0], ["Si", 0.8328, 0.6657, 0.0007], ["Si", 0.8388, 0.171, 0.9986], ["C", 0.1715, 0.6697, 0.0132], ["C", 0.3326, 0.0018, 0.0137], ["C", 0.1675, 0.1696, 0.0141], ["C", 0.3358, 0.5027, 0.0142], ["C", 0.5016, 0.8343, 0.0145], ["C", 0.5012, 0.3337, 0.0137], ["C", 0.6655, 0.6673, 0.0126], ["C", 0.8357, 0.0017, 0.0126], ["C", 0.6684, 0.1676, 0.0127], ["C", 0.8345, 0.4998, 0.0138], ["C", 0.9989, 0.8345, 0.0141], ["C", 0.0031, 0.3383, 0.0135], ["Si", 0.1678, 0.6671, 0.055], ["Si", 0.3332, 0.0002, 0.0552], ["Si", 0.1665, 0.1669, 0.0555], ["Si", 0.334, 0.5009, 0.0554], ["Si", 0.5002, 0.8332, 0.0553], ["Si", 0.5004, 0.3335, 0.0552], ["Si", 0.6661, 0.6669, 0.0547], ["Si", 0.8335, 0.0001, 0.0546], ["Si", 0.6672, 0.1669, 0.0547], ["Si", 0.8335, 0.4996, 0.0552], ["Si", 0.9995, 0.8337, 0.0554], ["Si", 0.0003, 0.3343, 0.055], ["C", 0.1667, 0.5, 0.069], ["C", 0.3333, 0.8333, 0.069], ["C", 0.1667, 1.0, 0.069], ["C", 0.3333, 0.3333, 0.069], ["C", 0.5, 0.6667, 0.069], ["C", 0.5, 0.1667, 0.069], ["C", 0.6667, 0.5, 0.069], ["C", 0.8333, 0.8333, 0.069], ["C", 0.6667, 1.0, 0.069], ["C", 0.8333, 0.3333, 0.069], ["C", 0.0, 0.6667, 0.069], ["C", 0.0, 0.1667, 0.069], ["Si", 0.1667, 0.5, 0.1106], ["Si", 0.3333, 0.8333, 0.1106], ["Si", 0.1667, 1.0, 0.1106], ["Si", 0.3333, 0.3333, 0.1106], ["Si", 0.5, 0.6667, 0.1106], ["Si", 0.5, 0.1667, 0.1106], ["Si", 0.6667, 0.5, 0.1106], ["Si", 0.8333, 0.8333, 0.1106], ["Si", 0.6667, 1.0, 0.1106], ["Si", 0.8333, 0.3333, 0.1106], ["Si", 0.0, 0.6667, 0.1106], ["Si", 0.0, 0.1667, 0.1106], ["C", 0.1667, 0.6667, 0.1244], ["C", 0.3333, 0.0, 0.1244], ["C", 0.1667, 0.1667, 0.1244], ["C", 0.3333, 0.5, 0.1244], ["C", 0.5, 0.8333, 0.1244], ["C", 0.5, 0.3333, 0.1244], ["C", 0.6667, 0.6667, 0.1244], ["C", 0.8333, 0.0, 0.1244], ["C", 0.6667, 0.1667, 0.1244], ["C", 0.8333, 0.5, 0.1244], ["C", 0.0, 0.8333, 0.1244], ["C", 0.0, 0.3333, 0.1244], ["Si", 0.1667, 0.6667, 0.1659], ["Si", 0.3333, 0.0, 0.1659], ["Si", 0.1667, 0.1667, 0.1659], ["Si", 0.3333, 0.5, 0.1659], ["Si", 0.5, 0.8333, 0.1659], ["Si", 0.5, 0.3333, 0.1659], ["Si", 0.6667, 0.6667, 0.1659], ["Si", 0.8333, 0.0, 0.1659], ["Si", 0.6667, 0.1667, 0.1659], ["Si", 0.8333, 0.5, 0.1659], ["Si", 0.0, 0.8333, 0.1659], ["Si", 0.0, 0.3333, 0.1659], ["C", 1.0, 0.5, 0.1795], ["C", 0.1667, 0.8333, 0.1795], ["C", 0.0, 0.0, 0.1795], ["C", 0.1667, 0.3333, 0.1795], ["C", 0.3333, 0.6667, 0.1795], ["C", 0.3333, 0.1667, 0.1795], ["C", 0.5, 0.5, 0.1795], ["C", 0.6667, 0.8333, 0.1795], ["C", 0.5, 1.0, 0.1795], ["C", 0.6667, 0.3333, 0.1795], ["C", 0.8333, 0.6667, 0.1795], ["C", 0.8333, 0.1667, 0.1795], ["Si", 1.0, 0.5, 0.2211], ["Si", 0.1667, 0.8333, 0.2211], ["Si", 0.0, 0.0, 0.2211], ["Si", 0.1667, 0.3333, 0.2211], ["Si", 0.3333, 0.6667, 0.2211], ["Si", 0.3333, 0.1667, 0.2211], ["Si", 0.5, 0.5, 0.2211], ["Si", 0.6667, 0.8333, 0.2211], ["Si", 0.5, 1.0, 0.2211], ["Si", 0.6667, 0.3333, 0.2211], ["Si", 0.8333, 0.6667, 0.2211], ["Si", 0.8333, 0.1667, 0.2211], ["C", 0.1667, 0.6667, 0.235], ["C", 0.3333, 0.0, 0.235], ["C", 0.1667, 0.1667, 0.235], ["C", 0.3333, 0.5, 0.235], ["C", 0.5, 0.8333, 0.235], ["C", 0.5, 0.3333, 0.235], ["C", 0.6667, 0.6667, 0.235], ["C", 0.8333, 0.0, 0.235], ["C", 0.6667, 0.1667, 0.235], ["C", 0.8333, 0.5, 0.235], ["C", 0.0, 0.8333, 0.235], ["C", 0.0, 0.3333, 0.235], ["H", 0.1667, 0.6667, 0.2585], ["H", 0.3333, 0.0, 0.2585], ["H", 0.1667, 0.1667, 0.2585], ["H", 0.3333, 0.5, 0.2585], ["H", 0.5, 0.8333, 0.2585], ["H", 0.5, 0.3333, 0.2585], ["H", 0.6667, 0.6667, 0.2585], ["H", 0.8333, 0.0, 0.2585], ["H", 0.6667, 0.1667, 0.2585], ["H", 0.8333, 0.5, 0.2585], ["H", 0.0, 0.8333, 0.2585], ["H", 0.0, 0.3333, 0.2585], ["O", 0.8269, 0.0591, 0.7931], ["Ta", 0.7406, 0.0284, 0.8715], ["O", 0.9642, 0.6489, 0.9205], ["O", 0.4896, 0.99, 0.638], ["Ta", 0.4883, 0.3068, 0.9334], ["O", 0.1962, 0.7109, 0.8952], ["O", 0.4774, 0.4773, 0.9635], ["Al", 0.0995, 0.1983, 0.8771], ["O", 0.3403, 0.0647, 0.8067], ["O", 0.9793, 0.9992, 0.6378], ["O", 0.863, 0.3863, 0.685], ["O", 0.9121, 0.148, 0.6869], ["Al", 0.4577, 0.124, 0.7779], ["O", 0.6561, 0.8251, 0.874], ["Ta", 0.3212, 0.9262, 0.8983], ["O", 0.809, 0.88, 0.6901], ["O", 0.4088, 0.9552, 0.7562], ["Al", 0.6803, 0.0721, 0.8066], ["O", 0.9785, 0.4565, 0.7784], ["O", 0.9783, 0.489, 0.639], ["O", 0.4063, 0.6481, 0.846], ["O", 0.858, 0.1825, 0.9638], ["Ta", 0.5205, 0.9817, 0.7178], ["Ta", 0.5341, 0.7081, 0.8123], ["O", 0.0439, 0.1871, 0.9156], ["O", 0.357, 0.667, 0.9628], ["O", 0.1666, 0.6362, 0.7374], ["Al", 0.8054, 0.3366, 0.7637], ["O", 0.6595, 0.3508, 0.6377], ["O", 0.1161, 0.4202, 0.701], ["O", 0.468, 0.4963, 0.8012], ["Al", 0.5034, 0.8449, 0.9462], ["O", 0.7403, 0.7734, 0.8119], ["O", 0.8524, 0.5648, 0.8139], ["O", 0.8079, 0.7779, 0.7512], ["O", 0.2077, 0.4068, 0.759], ["Ta", 0.0048, 0.3414, 0.6683], ["O", 0.1771, 0.3767, 0.8656], ["O", 0.0552, 0.9866, 0.7999], ["O", 0.5215, 0.8593, 0.6893], ["O", 0.1813, 0.875, 0.6399], ["Al", 0.1652, 0.19, 0.9437], ["O", 0.1582, 0.9471, 0.9135], ["O", 0.7182, 0.4104, 0.7434], ["O", 0.0833, 0.8644, 0.7429], ["O", 0.5502, 0.8882, 0.8107], ["O", 0.6512, 0.8413, 0.963], ["Al", 0.0774, 0.5629, 0.9238], ["Al", 0.4937, 0.3359, 0.6559], ["O", 0.0058, 0.8215, 0.8457], ["Al", 0.0802, 0.4412, 0.7406], ["O", 0.8437, 0.1634, 0.6381], ["Al", 0.0151, 0.5752, 0.8082], ["Ta", 0.6685, 0.6783, 0.8964], ["O", 0.6357, 0.4507, 0.6841], ["O", 0.1418, 0.3458, 0.6392], ["O", 0.1847, 0.3437, 0.9646], ["O", 0.6885, 0.1203, 0.8435], ["Ta", 0.8236, 0.5211, 0.6672], ["O", 0.4843, 0.9783, 0.9652], ["Al", 0.4963, 0.8388, 0.6521], ["Al", 0.8408, 0.0005, 0.6586], ["O", 0.4648, 0.8845, 0.9108], ["Ta", 0.8937, 0.942, 0.778], ["O", 0.1058, 0.565, 0.8408], ["Al", 0.831, 0.6876, 0.8333], ["Al", 0.8175, 0.4879, 0.9393], ["O", 0.3471, 0.1716, 0.6369], ["Ta", 0.5491, 0.3337, 0.7217], ["Ta", 0.2319, 0.5679, 0.8682], ["O", 0.195, 0.1262, 0.8588], ["O", 0.8404, 0.6553, 0.6371], ["O", 0.9014, 0.281, 0.7397], ["O", 0.4259, 0.2301, 0.7537], ["O", 0.592, 0.1728, 0.71], ["O", 0.6861, 0.0014, 0.736], ["O", 0.0032, 0.5222, 0.9636], ["O", 0.6693, 0.8652, 0.6382], ["O", 0.327, 0.1785, 0.9642], ["Ta", 0.4036, 0.4974, 0.7631], ["O", 0.8397, 0.6595, 0.9648], ["O", 0.326, 0.3219, 0.9208], ["Ta", 0.203, 0.8021, 0.7559], ["O", 0.6578, 0.4754, 0.9177], ["O", 0.7023, 0.6084, 0.8621], ["O", 0.7491, 0.102, 0.9078], ["O", 0.449, 0.1437, 0.9125], ["O", 0.6644, 0.3452, 0.963], ["Ta", 0.9203, 0.8388, 0.7146], ["O", 0.9051, 0.6699, 0.6965], ["O", 0.0307, 0.0131, 0.963], ["O", 0.9042, 0.3934, 0.9185], ["O", 0.9665, 0.0443, 0.7415], ["O", 0.1516, 0.7497, 0.7943], ["O", 0.8355, 0.8126, 0.917], ["O", 0.3525, 0.6824, 0.6381], ["O", 0.9273, 0.0909, 0.8618], ["O", 0.4605, 0.6906, 0.7716], ["O", 0.1444, 0.8296, 0.9651], ["Al", 0.9006, 0.2289, 0.9274], ["O", 0.4909, 0.6174, 0.9144], ["Ta", 0.0003, 0.8258, 0.9375], ["Ta", 0.2582, 0.0172, 0.6719], ["Ta", 0.179, 0.986, 0.8332], ["O", 0.3212, 0.9332, 0.6994], ["O", 0.6496, 0.1896, 0.7838], ["O", 0.498, 0.4834, 0.73], ["O", 0.3962, 0.2203, 0.6877], ["Al", 0.3412, 0.5018, 0.9387], ["O", 0.0953, 0.982, 0.6914], ["Al", 0.8659, 0.1162, 0.7246], ["O", 0.483, 0.4751, 0.638], ["O", 0.3158, 0.9483, 0.8591], ["O", 0.2044, 0.507, 0.9153]]}, "structure_after_r2scan": {"lattice_angstrom": [[9.228, 5.328, 0.0], [-9.228, 5.328, 0.0], [0.0, 0.0, 45.546]], "sites_fractional": [["Si", 0.9981, 0.5003, 0.6022], ["Si", 0.1687, 0.8407, 0.6031], ["Si", 0.9978, 0.0005, 0.6024], ["Si", 0.1637, 0.3368, 0.6036], ["Si", 0.3352, 0.6683, 0.6025], ["Si", 0.3344, 0.1677, 0.6004], ["Si", 0.4961, 0.4974, 0.603], ["Si", 0.669, 0.8386, 0.601], ["Si", 0.4987, 0.0011, 0.6018], ["Si", 0.6659, 0.3359, 0.6011], ["Si", 0.8348, 0.667, 0.6013], ["Si", 0.8346, 0.1669, 0.6024], ["C", 0.1664, 0.6696, 0.5901], ["C", 0.3337, 0.0016, 0.5875], ["C", 0.1662, 0.1693, 0.5895], ["C", 0.3313, 0.5001, 0.5889], ["C", 0.5008, 0.8351, 0.5875], ["C", 0.4998, 0.3344, 0.5872], ["C", 0.6658, 0.6675, 0.5895], ["C", 0.8341, 0.0022, 0.5873], ["C", 0.6674, 0.1684, 0.5891], ["C", 0.8335, 0.5004, 0.5875], ["C", 0.0006, 0.8352, 0.5885], ["C", 0.9989, 0.335, 0.5883], ["Si", 0.1664, 0.6673, 0.5473], ["Si", 0.3333, 0.9999, 0.5463], ["Si", 0.1664, 0.1675, 0.5471], ["Si", 0.3327, 0.4996, 0.5471], ["Si", 0.5002, 0.8336, 0.5464], ["Si", 0.4999, 0.3335, 0.5462], ["Si", 0.6661, 0.6666, 0.547], ["Si", 0.8334, 0.0004, 0.5463], ["Si", 0.6669, 0.1668, 0.5469], ["Si", 0.8335, 0.4997, 0.5463], ["Si", 0.0003, 0.8337, 0.5468], ["Si", 0.9998, 0.3335, 0.5468], ["C", 0.1667, 0.5, 0.5327], ["C", 0.3333, 0.8333, 0.5327], ["C", 0.1667, 1.0, 0.5327], ["C", 0.3333, 0.3333, 0.5327], ["C", 0.5, 0.6667, 0.5327], ["C", 0.5, 0.1667, 0.5327], ["C", 0.6667, 0.5, 0.5327], ["C", 0.8333, 0.8333, 0.5327], ["C", 0.6667, 1.0, 0.5327], ["C", 0.8333, 0.3333, 0.5327], ["C", 0.0, 0.6667, 0.5327], ["C", 0.0, 0.1667, 0.5327], ["Si", 0.1667, 0.5, 0.4911], ["Si", 0.3333, 0.8333, 0.4911], ["Si", 0.1667, 1.0, 0.4911], ["Si", 0.3333, 0.3333, 0.4911], ["Si", 0.5, 0.6667, 0.4911], ["Si", 0.5, 0.1667, 0.4911], ["Si", 0.6667, 0.5, 0.4911], ["Si", 0.8333, 0.8333, 0.4911], ["Si", 0.6667, 1.0, 0.4911], ["Si", 0.8333, 0.3333, 0.4911], ["Si", 0.0, 0.6667, 0.4911], ["Si", 0.0, 0.1667, 0.4911], ["C", 0.1667, 0.6667, 0.4773], ["C", 0.3333, 0.0, 0.4773], ["C", 0.1667, 0.1667, 0.4773], ["C", 0.3333, 0.5, 0.4773], ["C", 0.5, 0.8333, 0.4773], ["C", 0.5, 0.3333, 0.4773], ["C", 0.6667, 0.6667, 0.4773], ["C", 0.8333, 0.0, 0.4773], ["C", 0.6667, 0.1667, 0.4773], ["C", 0.8333, 0.5, 0.4773], ["C", 0.0, 0.8333, 0.4773], ["C", 0.0, 0.3333, 0.4773], ["Si", 0.1667, 0.6667, 0.4358], ["Si", 0.3333, 0.0, 0.4358], ["Si", 0.1667, 0.1667, 0.4358], ["Si", 0.3333, 0.5, 0.4358], ["Si", 0.5, 0.8333, 0.4358], ["Si", 0.5, 0.3333, 0.4358], ["Si", 0.6667, 0.6667, 0.4358], ["Si", 0.8333, 0.0, 0.4358], ["Si", 0.6667, 0.1667, 0.4358], ["Si", 0.8333, 0.5, 0.4358], ["Si", 0.0, 0.8333, 0.4358], ["Si", 0.0, 0.3333, 0.4358], ["C", 1.0, 0.5, 0.4221], ["C", 0.1667, 0.8333, 0.4221], ["C", 0.0, 0.0, 0.4221], ["C", 0.1667, 0.3333, 0.4221], ["C", 0.3333, 0.6667, 0.4221], ["C", 0.3333, 0.1667, 0.4221], ["C", 0.5, 0.5, 0.4221], ["C", 0.6667, 0.8333, 0.4221], ["C", 0.5, 1.0, 0.4221], ["C", 0.6667, 0.3333, 0.4221], ["C", 0.8333, 0.6667, 0.4221], ["C", 0.8333, 0.1667, 0.4221], ["Si", 1.0, 0.5, 0.3806], ["Si", 0.1667, 0.8333, 0.3806], ["Si", 0.0, 0.0, 0.3806], ["Si", 0.1667, 0.3333, 0.3806], ["Si", 0.3333, 0.6667, 0.3806], ["Si", 0.3333, 0.1667, 0.3806], ["Si", 0.5, 0.5, 0.3806], ["Si", 0.6667, 0.8333, 0.3806], ["Si", 0.5, 1.0, 0.3806], ["Si", 0.6667, 0.3333, 0.3806], ["Si", 0.8333, 0.6667, 0.3806], ["Si", 0.8333, 0.1667, 0.3806], ["C", 0.1667, 0.6667, 0.3667], ["C", 0.3333, 0.0, 0.3667], ["C", 0.1667, 0.1667, 0.3667], ["C", 0.3333, 0.5, 0.3667], ["C", 0.5, 0.8333, 0.3667], ["C", 0.5, 0.3333, 0.3667], ["C", 0.6667, 0.6667, 0.3667], ["C", 0.8333, 0.0, 0.3667], ["C", 0.6667, 0.1667, 0.3667], ["C", 0.8333, 0.5, 0.3667], ["C", 0.0, 0.8333, 0.3667], ["C", 0.0, 0.3333, 0.3667], ["H", 0.1667, 0.6667, 0.3432], ["H", 0.3333, 0.0, 0.3432], ["H", 0.1667, 0.1667, 0.3432], ["H", 0.3333, 0.5, 0.3432], ["H", 0.5, 0.8333, 0.3432], ["H", 0.5, 0.3333, 0.3432], ["H", 0.6667, 0.6667, 0.3432], ["H", 0.8333, 0.0, 0.3432], ["H", 0.6667, 0.1667, 0.3432], ["H", 0.8333, 0.5, 0.3432], ["H", 0.0, 0.8333, 0.3432], ["H", 0.0, 0.3333, 0.3432], ["Si", 0.0018, 0.5014, 0.9994], ["Si", 0.1643, 0.8304, 0.0001], ["Si", 0.0023, 0.9987, 0.9998], ["Si", 0.1681, 0.3341, 0.0008], ["Si", 0.3369, 0.6652, 0.9995], ["Si", 0.3322, 0.1645, 0.0008], ["Si", 0.4972, 0.4952, 0.999], ["Si", 0.6649, 0.8329, 0.9982], ["Si", 0.4972, 0.9952, 0.9999], ["Si", 0.6658, 0.3302, 0.0002], ["Si", 0.8313, 0.6619, 0.0006], ["Si", 0.8375, 0.167, 0.9983], ["C", 0.1697, 0.6662, 0.013], ["C", 0.3315, 0.9982, 0.0135], ["C", 0.1662, 0.1658, 0.0139], ["C", 0.3341, 0.4991, 0.0138], ["C", 0.5, 0.8311, 0.0142], ["C", 0.5, 0.3309, 0.0136], ["C", 0.6647, 0.6645, 0.0123], ["C", 0.8345, 0.9984, 0.0123], ["C", 0.6673, 0.1641, 0.0124], ["C", 0.8328, 0.4965, 0.0138], ["C", 0.9979, 0.831, 0.0138], ["C", 0.0015, 0.3345, 0.0133], ["Si", 0.1676, 0.6665, 0.0549], ["Si", 0.3329, 0.9995, 0.0552], ["Si", 0.1662, 0.1663, 0.0554], ["Si", 0.3336, 0.5003, 0.0553], ["Si", 0.4999, 0.8326, 0.0552], ["Si", 0.5001, 0.333, 0.0552], ["Si", 0.6659, 0.6664, 0.0546], ["Si", 0.8333, 0.9994, 0.0545], ["Si", 0.667, 0.1661, 0.0546], ["Si", 0.8331, 0.499, 0.0552], ["Si", 0.9993, 0.8331, 0.0553], ["Si", 0.0002, 0.3337, 0.0549], ["C", 0.1667, 0.5, 0.069], ["C", 0.3333, 0.8333, 0.069], ["C", 0.1667, 1.0, 0.069], ["C", 0.3333, 0.3333, 0.069], ["C", 0.5, 0.6667, 0.069], ["C", 0.5, 0.1667, 0.069], ["C", 0.6667, 0.5, 0.069], ["C", 0.8333, 0.8333, 0.069], ["C", 0.6667, 1.0, 0.069], ["C", 0.8333, 0.3333, 0.069], ["C", 0.0, 0.6667, 0.069], ["C", 0.0, 0.1667, 0.069], ["Si", 0.1667, 0.5, 0.1106], ["Si", 0.3333, 0.8333, 0.1106], ["Si", 0.1667, 1.0, 0.1106], ["Si", 0.3333, 0.3333, 0.1106], ["Si", 0.5, 0.6667, 0.1106], ["Si", 0.5, 0.1667, 0.1106], ["Si", 0.6667, 0.5, 0.1106], ["Si", 0.8333, 0.8333, 0.1106], ["Si", 0.6667, 1.0, 0.1106], ["Si", 0.8333, 0.3333, 0.1106], ["Si", 0.0, 0.6667, 0.1106], ["Si", 0.0, 0.1667, 0.1106], ["C", 0.1667, 0.6667, 0.1244], ["C", 0.3333, 0.0, 0.1244], ["C", 0.1667, 0.1667, 0.1244], ["C", 0.3333, 0.5, 0.1244], ["C", 0.5, 0.8333, 0.1244], ["C", 0.5, 0.3333, 0.1244], ["C", 0.6667, 0.6667, 0.1244], ["C", 0.8333, 0.0, 0.1244], ["C", 0.6667, 0.1667, 0.1244], ["C", 0.8333, 0.5, 0.1244], ["C", 0.0, 0.8333, 0.1244], ["C", 0.0, 0.3333, 0.1244], ["Si", 0.1667, 0.6667, 0.1659], ["Si", 0.3333, 0.0, 0.1659], ["Si", 0.1667, 0.1667, 0.1659], ["Si", 0.3333, 0.5, 0.1659], ["Si", 0.5, 0.8333, 0.1659], ["Si", 0.5, 0.3333, 0.1659], ["Si", 0.6667, 0.6667, 0.1659], ["Si", 0.8333, 0.0, 0.1659], ["Si", 0.6667, 0.1667, 0.1659], ["Si", 0.8333, 0.5, 0.1659], ["Si", 0.0, 0.8333, 0.1659], ["Si", 0.0, 0.3333, 0.1659], ["C", 1.0, 0.5, 0.1795], ["C", 0.1667, 0.8333, 0.1795], ["C", 0.0, 0.0, 0.1795], ["C", 0.1667, 0.3333, 0.1795], ["C", 0.3333, 0.6667, 0.1795], ["C", 0.3333, 0.1667, 0.1795], ["C", 0.5, 0.5, 0.1795], ["C", 0.6667, 0.8333, 0.1795], ["C", 0.5, 1.0, 0.1795], ["C", 0.6667, 0.3333, 0.1795], ["C", 0.8333, 0.6667, 0.1795], ["C", 0.8333, 0.1667, 0.1795], ["Si", 1.0, 0.5, 0.2211], ["Si", 0.1667, 0.8333, 0.2211], ["Si", 0.0, 0.0, 0.2211], ["Si", 0.1667, 0.3333, 0.2211], ["Si", 0.3333, 0.6667, 0.2211], ["Si", 0.3333, 0.1667, 0.2211], ["Si", 0.5, 0.5, 0.2211], ["Si", 0.6667, 0.8333, 0.2211], ["Si", 0.5, 1.0, 0.2211], ["Si", 0.6667, 0.3333, 0.2211], ["Si", 0.8333, 0.6667, 0.2211], ["Si", 0.8333, 0.1667, 0.2211], ["C", 0.1667, 0.6667, 0.235], ["C", 0.3333, 0.0, 0.235], ["C", 0.1667, 0.1667, 0.235], ["C", 0.3333, 0.5, 0.235], ["C", 0.5, 0.8333, 0.235], ["C", 0.5, 0.3333, 0.235], ["C", 0.6667, 0.6667, 0.235], ["C", 0.8333, 0.0, 0.235], ["C", 0.6667, 0.1667, 0.235], ["C", 0.8333, 0.5, 0.235], ["C", 0.0, 0.8333, 0.235], ["C", 0.0, 0.3333, 0.235], ["H", 0.1667, 0.6667, 0.2585], ["H", 0.3333, 0.0, 0.2585], ["H", 0.1667, 0.1667, 0.2585], ["H", 0.3333, 0.5, 0.2585], ["H", 0.5, 0.8333, 0.2585], ["H", 0.5, 0.3333, 0.2585], ["H", 0.6667, 0.6667, 0.2585], ["H", 0.8333, 0.0, 0.2585], ["H", 0.6667, 0.1667, 0.2585], ["H", 0.8333, 0.5, 0.2585], ["H", 0.0, 0.8333, 0.2585], ["H", 0.0, 0.3333, 0.2585], ["O", 0.8053, 0.0231, 0.7926], ["Ta", 0.7295, 0.0104, 0.8715], ["O", 0.9617, 0.638, 0.9204], ["O", 0.4911, 0.9875, 0.6376], ["Ta", 0.484, 0.2928, 0.9333], ["O", 0.1954, 0.6975, 0.8964], ["O", 0.4754, 0.4735, 0.9632], ["Al", 0.0893, 0.1687, 0.8755], ["O", 0.2992, 0.9944, 0.799], ["O", 0.9839, 0.9972, 0.6378], ["O", 0.854, 0.3678, 0.6836], ["O", 0.9174, 0.1394, 0.6879], ["Al", 0.4457, 0.1037, 0.7765], ["O", 0.6593, 0.8108, 0.8742], ["Ta", 0.316, 0.909, 0.8972], ["O", 0.82, 0.8686, 0.689], ["O", 0.4022, 0.9399, 0.7541], ["Al", 0.6506, 0.0246, 0.8049], ["O", 0.9699, 0.4278, 0.7825], ["O", 0.9806, 0.4869, 0.6392], ["O", 0.3925, 0.6234, 0.8456], ["O", 0.857, 0.1755, 0.9634], ["Ta", 0.5188, 0.9657, 0.7179], ["Ta", 0.5156, 0.6602, 0.8107], ["O", 0.0381, 0.1679, 0.9145], ["O", 0.3542, 0.6615, 0.9623], ["O", 0.1764, 0.626, 0.7493], ["Al", 0.7988, 0.3125, 0.7661], ["O", 0.6609, 0.3495, 0.6376], ["O", 0.1094, 0.4194, 0.7032], ["O", 0.4475, 0.4471, 0.8057], ["Al", 0.5015, 0.8411, 0.9464], ["O", 0.7246, 0.7325, 0.8095], ["O", 0.8249, 0.5135, 0.8181], ["O", 0.805, 0.7528, 0.7489], ["O", 0.1963, 0.3639, 0.7593], ["Ta", 0.0062, 0.3344, 0.6695], ["O", 0.1906, 0.3509, 0.8662], ["O", 0.0312, 0.9466, 0.8], ["O", 0.5356, 0.8553, 0.6885], ["O", 0.1805, 0.8726, 0.639], ["Al", 0.1617, 0.1808, 0.9435], ["O", 0.1547, 0.9316, 0.9121], ["O", 0.72, 0.3958, 0.7454], ["O", 0.0849, 0.8358, 0.7452], ["O", 0.5247, 0.8391, 0.805], ["O", 0.6487, 0.8357, 0.9626], ["Al", 0.0727, 0.5501, 0.9242], ["Al", 0.4969, 0.3347, 0.6561], ["O", 0.9745, 0.7818, 0.8468], ["Al", 0.0818, 0.4281, 0.7448], ["O", 0.8469, 0.1594, 0.6386], ["Al", 0.994, 0.5362, 0.8135], ["Ta", 0.6586, 0.6557, 0.8968], ["O", 0.6426, 0.4461, 0.6851], ["O", 0.1432, 0.3436, 0.6398], ["O", 0.1822, 0.3354, 0.9642], ["O", 0.6498, 0.0679, 0.842], ["Ta", 0.8304, 0.5148, 0.6658], ["O", 0.4829, 0.9753, 0.9647], ["Al", 0.4991, 0.837, 0.6517], ["Al", 0.844, 0.9943, 0.6586], ["O", 0.4658, 0.8767, 0.9102], ["Ta", 0.8739, 0.9078, 0.7774], ["O", 0.085, 0.5204, 0.8455], ["Al", 0.8019, 0.6448, 0.8334], ["Al", 0.8163, 0.4794, 0.9401], ["O", 0.3508, 0.1712, 0.6369], ["Ta", 0.56, 0.3322, 0.7211], ["Ta", 0.228, 0.5366, 0.8701], ["O", 0.1657, 0.0785, 0.8556], ["O", 0.8415, 0.6508, 0.637], ["O", 0.9008, 0.2666, 0.7414], ["O", 0.4257, 0.238, 0.7581], ["O", 0.5872, 0.1607, 0.7136], ["O", 0.6876, 0.9883, 0.7356], ["O", 0.9975, 0.5131, 0.9635], ["O", 0.6722, 0.8632, 0.6377], ["O", 0.3261, 0.1707, 0.9641], ["Ta", 0.386, 0.4186, 0.7656], ["O", 0.838, 0.6525, 0.9645], ["O", 0.3238, 0.3107, 0.9209], ["Ta", 0.2005, 0.7925, 0.7663], ["O", 0.6548, 0.4663, 0.9176], ["O", 0.6701, 0.5781, 0.8615], ["O", 0.7436, 0.0938, 0.9071], ["O", 0.4436, 0.1321, 0.9114], ["O", 0.6616, 0.3382, 0.963], ["Ta", 0.9289, 0.828, 0.714], ["O", 0.9174, 0.6615, 0.6953], ["O", 0.0284, 0.0051, 0.9626], ["O", 0.9007, 0.382, 0.9184], ["O", 0.9617, 0.0216, 0.7422], ["O", 0.1181, 0.7235, 0.8041], ["O", 0.8311, 0.7958, 0.9159], ["O", 0.3546, 0.6814, 0.6378], ["O", 0.9168, 0.0879, 0.8598], ["O", 0.4506, 0.623, 0.771], ["O", 0.1429, 0.8228, 0.9646], ["Al", 0.8962, 0.216, 0.9268], ["O", 0.4784, 0.6019, 0.9125], ["Ta", 0.9966, 0.8154, 0.9371], ["Ta", 0.264, 0.0134, 0.6705], ["Ta", 0.1489, 0.9293, 0.832], ["O", 0.3386, 0.9296, 0.6943], ["O", 0.6341, 0.1602, 0.7839], ["O", 0.4921, 0.4647, 0.7302], ["O", 0.4039, 0.2166, 0.6879], ["Al", 0.3383, 0.4918, 0.9395], ["O", 0.107, 0.9749, 0.6935], ["Al", 0.8691, 0.1042, 0.7257], ["O", 0.4857, 0.4731, 0.6382], ["O", 0.3041, 0.9213, 0.8575], ["O", 0.1961, 0.4875, 0.9156]]}, "definitions": "The barrier for holes is the channel's valence edge less the insulator's, and that for electrons is the insulator's conduction edge less the channel's. By our own rule, the glass's valence edge passes over one filled level for every 20 anions, which in oxides usually puts it 0.2 to 0.7 eV under the highest, and with nitrogen can put it further. Its conduction edge passes over up to as many empty levels that are spread over fewer than ten atoms.", "run_times": ["r²SCAN and HSE06 on the channel's crystal (8 atoms): 8 s on 16 vCPUs (Intel Xeon).", "melt, quench and vibrations of the glass with PET-MAD, 6 runs (108 atoms): 1,697 to 1,790 s each on 4 vCPUs (AMD EPYC).", "r²SCAN relaxation of the glass in the DFT code, 6 runs (108 atoms): 125 to 575 s each on 16 vCPUs (AMD EPYC).", "levels of the glass in the DFT code, once with HSE06 and twice with dielectric-dependent PBE0, 6 runs (108 atoms): 189 to 618 s each on 16 vCPUs (AMD EPYC, Intel Xeon).", "melt and quench of the insulator on the channel with PET-MAD, 10 runs (282 atoms): 605 to 2,704 s each on 16 vCPUs (AMD EPYC, Intel Xeon).", "r²SCAN relaxation of the stack in the DFT code, 10 runs (378 atoms): 206 to 705 s each on 16 vCPUs (AMD EPYC, Intel Xeon)."]}